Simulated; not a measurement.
{"material": "amorphous SiO₂/largely crystalline HfO₂ with an oxide layer of 75% Pm and 25% Pb", "family": "dipole layers between amorphous silica and largely crystalline hafnia", "design": {"dopant": "Pm", "codopant": "Pb", "share": 25}, "added_cations_1e14_per_cm2": {"Pb": 1.81, "Pm": 5.44}, "method": "Learned potentials made this structure. NEP89 quenched the two films, and PET-MAD relaxed them, and then, with every mass set to 25 u, melted the middle of the stack at 5000 K, held it at 3200 K for 4.5 ps, cooled it to 1400 K in 9 ps and then to 100 K, and relaxed it. r²SCAN in our DFT code at 500 eV (PAW, Γ point, dipole correction) then relaxed it for up to 12 steps, towards 0.12 eV/Å. Atoms tagged 0 stayed where the potentials put them, and those tagged 2 moved as one body. The undoped stacks' and crystalline oxides' values were calculated beforehand in our DFT code, with the same PAW files. A threshold shift is the vacuum step of a blank, which is the same stack with a layer of HfO₂, less this stack's. The learned potential is poor for open 4f shells, so it melted La in place of Pm, and only the DFT relaxation tells the two apart. There Pm is trivalent, with its 4f electrons held in the core, so their levels are left out of the gap.", "check_against_measurements": "This method missed its check: for six elements, differences between mean shifts were 0.32 V off, where 0.25 was allowed and predicting no change gives 0.44. That supports a large change's direction, and not its size. The other quantities are unchecked. No measured shift was compared for Pb. No measured shift was compared for Pm.", "limits": "There is no silicon channel, gate metal or fixed charge, and the layer was put at the interface by hand. The potentials have no explicit long-range electrostatics. PET-MAD's energies favour large dipoles more than r²SCAN's do, so it probably exaggerates differences between layers. The slab's free faces can set its gap. The melt's height is fixed by an assumed volume for each oxide, which the added thickness mostly repeats.", "note": "This is one small glass. Its step scatters from glass to glass by 0.6 to 1.2 V, depending on the layer, so only the mean of many is a prediction. A state's shares are as our DFT code divides it among the atoms, and another division would give other shares.", "caution": "Some of these results are doubtful; see the notes after them.", "zero_of_the_shifts": "The blank only adds HfO₂ to HfO₂, which should shift nothing, yet its vacuum step lies 0.26 ± 0.05 V from that of the stack with no layer, for an unknown cause. So the zero of these shifts is unsure by about that much, and those from the blank were mostly more negative than the measured ones.", "threshold_shift_of_all_cells_V": {"mean": -0.621, "standard_error": 0.069, "cells": 128, "mean_from_the_stack_with_no_layer": -0.356}, "r2SCAN": {"vacuum_step_hafnia_less_silica_eV": 0.12, "slab_gap_eV": 3.906, "highest_filled_state_shares": {"O": 0.78, "Si": 0.01, "Hf": 0.03, "Pm": 0.02, "Pb": 0.16}, "lowest_empty_state_shares": {"O": 0.62, "Si": 0.15, "Hf": 0.03, "Pm": 0.1, "Pb": 0.1}, "threshold_shift_V": -1.036, "largest_force_left_eV_per_angstrom": 0.427, "dopants": {"Pb": {"effective_coordination_number": 4.07, "oxygen_bond_angstrom": 2.405, "share_of_its_oxygens_on_Si": 0.33, "share_of_its_oxygens_on_Hf": 0.78}, "Pm": {"effective_coordination_number": 4.83, "oxygen_bond_angstrom": 2.311, "share_of_its_oxygens_on_Si": 0.57, "share_of_its_oxygens_on_Hf": 0.43}}, "Si_O_Si_bridges": 41, "oxygens_on_one_Si": 14, "O_O_bonds": 0}, "structure_from_the_learned_potentials": {"cell_angstrom": [10.5, 10.5, 30.0], "elements": "O O O O O O O O O O Si O O Si O Si O Si Si Si O O Si O Si Si O O O O O O O O O Si Si Si Si O O O O Si Si Si Si O O O O O O Si O Si Si Si O Si Si O O O Si O O O O O O O O O Hf O O Hf O O O O Hf Hf O Hf Hf O O O O O O O Hf Hf Hf O O O Hf O O O O Hf O O O O O Hf Hf O O O O Hf O O O Hf Hf O O Hf Hf O O O Hf O Hf O O Hf Hf O Hf O Hf O O O Pm O Pm O Pb O Pm Pb O Pm O O O O Pm Pm O O O", "tags": "1111110101100110011011001100011111101000000011001010110101000101010000002122121222221111211211111221122111122212122222112121221122222111112122111111111111111111111", "positions_angstrom": [[1.746, 5.13, 11.873], [8.04, 2.494, 19.02], [9.342, 9.834, 10.995], [1.152, 0.501, 10.34], [9.691, 4.902, 11.309], [1.47, 5.213, 18.981], [4.453, 9.65, 6.978], [2.425, 1.849, 13.71], [8.537, 1.467, 6.53], [8.839, 7.222, 10.883], [3.347, 5.357, 11.965], [7.376, 3.233, 5.217], [0.946, 4.693, 7.219], [3.513, 2.394, 12.673], [5.808, 0.065, 10.786], [6.876, 3.673, 9.14], [5.668, 2.308, 6.742], [5.644, 0.08, 12.424], [1.531, 2.076, 10.497], [7.638, 4.477, 6.258], [7.494, 4.794, 10.155], [6.978, 2.142, 9.726], [7.037, 1.801, 6.002], [3.736, 7.984, 9.037], [1.522, 4.068, 17.747], [10.315, 10.248, 9.771], [4.227, 7.091, 6.631], [0.634, 2.072, 6.81], [2.06, 8.692, 7.112], [5.938, 6.517, 17.248], [3.913, 4.005, 12.696], [3.895, 5.642, 10.441], [7.034, 0.183, 13.176], [0.471, 2.746, 11.549], [0.724, 8.346, 12.071], [10.15, 5.696, 7.242], [9.633, 8.394, 11.831], [1.544, 3.213, 7.548], [5.978, 0.838, 9.389], [6.539, 0.26, 5.625], [0.088, 8.867, 8.944], [5.784, 6.479, 8.607], [7.687, 3.846, 7.756], [4.573, 2.698, 7.868], [5.142, 7.618, 12.605], [4.717, 6.893, 9.775], [0.469, 8.68, 7.362], [9.09, 5.178, 6.117], [5.504, 7.572, 11.006], [5.279, 3.87, 8.782], [4.718, 9.245, 12.85], [10.352, 9.984, 6.586], [2.997, 2.164, 11.13], [7.201, 7.506, 16.915], [9.738, 0.863, 8.717], [0.41, 4.28, 12.171], [5.798, 6.813, 7.0], [8.87, 5.747, 10.214], [4.536, 1.378, 8.824], [9.944, 0.983, 7.116], [3.575, 8.362, 7.448], [8.943, 8.313, 13.283], [6.461, 5.6, 6.171], [6.886, 8.883, 16.156], [6.073, 9.755, 6.841], [4.853, 1.468, 12.783], [9.519, 5.755, 8.736], [6.605, 8.215, 6.689], [3.15, 3.108, 7.207], [6.627, 10.364, 8.257], [1.504, 2.949, 9.136], [10.481, 7.232, 6.845], [4.664, 1.359, 22.966], [1.472, 2.74, 18.733], [1.161, 8.081, 24.356], [1.159, 9.334, 22.772], [4.58, 5.206, 19.126], [6.41, 5.496, 23.255], [6.411, 2.749, 20.972], [1.164, 6.609, 22.968], [6.41, 4.121, 24.725], [8.158, 9.336, 22.773], [9.911, 5.498, 23.255], [4.663, 2.829, 24.357], [10.221, 1.028, 17.203], [1.151, 3.9, 20.694], [9.737, 1.203, 19.141], [1.606, 7.962, 18.795], [8.161, 6.612, 22.965], [7.99, 5.295, 19.148], [2.904, 5.266, 21.139], [1.164, 4.083, 22.776], [6.474, 7.981, 20.813], [6.396, 0.007, 21.156], [2.956, 6.654, 19.578], [1.098, 9.107, 20.594], [2.999, 1.22, 19.259], [2.913, 1.681, 24.783], [2.911, 4.122, 24.734], [4.804, 0.0, 19.157], [8.246, 3.946, 20.585], [9.906, 1.683, 24.783], [2.913, 6.933, 24.783], [2.909, 2.721, 20.811], [7.69, 7.828, 18.499], [6.327, 6.478, 19.413], [10.026, 2.688, 20.548], [6.41, 9.373, 24.731], [8.162, 1.364, 22.957], [4.661, 6.611, 22.964], [2.952, 10.495, 20.994], [9.909, 0.246, 23.256], [4.644, 3.831, 20.689], [6.41, 6.93, 24.782], [9.911, 6.932, 24.781], [4.667, 9.336, 22.77], [4.658, 4.084, 22.774], [2.911, 0.247, 23.255], [2.866, 7.975, 21.054], [1.081, 0.056, 19.169], [1.16, 1.359, 22.972], [4.673, 9.149, 20.694], [4.663, 8.08, 24.355], [9.866, 10.455, 21.082], [2.911, 9.374, 24.724], [8.161, 2.83, 24.352], [6.441, 1.319, 19.588], [9.977, 5.127, 21.125], [8.161, 4.088, 22.77], [6.416, 1.68, 24.78], [8.16, 8.081, 24.356], [9.91, 4.124, 24.727], [6.413, 0.244, 23.255], [7.263, 4.048, 13.546], [2.845, 4.128, 16.852], [1.107, 9.846, 16.95], [8.217, 9.086, 20.607], [6.321, 5.254, 21.119], [1.161, 2.832, 24.36], [4.77, 2.508, 18.973], [2.912, 5.494, 23.26], [9.906, 9.374, 24.728], [9.874, 7.995, 20.325], [4.558, 7.807, 19.115], [8.072, 2.373, 12.614], [6.266, 7.084, 13.545], [8.69, 9.907, 15.043], [0.192, 4.295, 16.901], [4.435, 9.259, 16.919], [0.643, 10.437, 15.009], [0.508, 2.407, 15.238], [5.027, 4.161, 17.048], [10.383, 4.224, 13.664], [9.919, 6.686, 18.164], [8.353, 6.608, 16.205], [2.48, 8.779, 15.759], [9.085, 1.62, 14.405], [2.856, 0.542, 17.355], [2.092, 9.458, 13.623], [8.234, 5.954, 13.964], [8.07, 10.483, 19.149], [10.046, 8.653, 16.923], [3.72, 6.75, 12.769]]}, "structure_after_r2SCAN": {"cell_angstrom": [10.5, 10.5, 30.0], "elements": "O O O O O O O O O O Si O O Si O Si O Si Si Si O O Si O Si Si O O O O O O O O O Si Si Si Si O O O O Si Si Si Si O O O O O O Si O Si Si Si O Si Si O O O Si O O O O O O O O O Hf O O Hf O O O O Hf Hf O Hf Hf O O O O O O O Hf Hf Hf O O O Hf O O O O Hf O O O O O Hf Hf O O O O Hf O O O Hf Hf O O Hf Hf O O O Hf O Hf O O Hf Hf O Hf O Hf O O O Pm O Pm O Pb O Pm Pb O Pm O O O O Pm Pm O O O", "tags": "1111110101100110011011001100011111101000000011001010110101000101010000002122121222221111211211111221122111122212122222112121221122222111112122111111111111111111111", "positions_angstrom": [[1.81, 5.028, 11.896], [8.059, 2.37, 18.466], [9.316, 9.828, 10.973], [1.147, 0.496, 10.336], [9.766, 5.054, 11.296], [1.375, 5.224, 18.504], [4.453, 9.65, 6.978], [2.399, 2.394, 13.762], [8.537, 1.467, 6.53], [8.677, 7.248, 10.772], [3.394, 5.336, 11.901], [7.376, 3.233, 5.217], [0.946, 4.693, 7.219], [3.523, 2.501, 12.664], [5.732, 0.083, 10.78], [6.876, 3.673, 9.14], [5.668, 2.308, 6.742], [5.58, 0.076, 12.425], [1.498, 2.08, 10.5], [7.638, 4.477, 6.258], [7.522, 4.76, 10.157], [6.989, 2.134, 9.719], [7.037, 1.801, 6.002], [3.736, 7.984, 9.037], [1.611, 4.211, 17.18], [10.312, 10.244, 9.77], [4.227, 7.091, 6.631], [0.634, 2.072, 6.81], [2.06, 8.692, 7.112], [5.999, 6.477, 16.733], [4.144, 4.036, 12.518], [3.862, 5.667, 10.369], [7.006, 0.224, 13.09], [0.36, 2.757, 11.466], [0.658, 8.12, 11.803], [10.15, 5.696, 7.242], [9.568, 8.329, 11.717], [1.544, 3.213, 7.548], [5.978, 0.838, 9.389], [6.539, 0.26, 5.625], [0.088, 8.867, 8.944], [5.784, 6.479, 8.607], [7.687, 3.846, 7.756], [4.573, 2.698, 7.868], [5.19, 7.572, 12.579], [4.721, 6.905, 9.761], [0.469, 8.68, 7.362], [9.09, 5.178, 6.117], [5.528, 7.569, 10.98], [5.279, 3.87, 8.782], [4.722, 9.184, 12.848], [10.352, 9.984, 6.586], [2.943, 2.187, 11.159], [7.298, 7.439, 16.457], [9.738, 0.863, 8.717], [0.407, 4.273, 12.15], [5.798, 6.813, 7.0], [8.85, 5.76, 10.19], [4.536, 1.378, 8.824], [9.944, 0.983, 7.116], [3.575, 8.362, 7.448], [8.952, 8.221, 13.185], [6.461, 5.6, 6.171], [7.023, 8.841, 15.755], [6.073, 9.755, 6.841], [4.684, 1.366, 12.854], [9.519, 5.755, 8.736], [6.605, 8.215, 6.689], [3.15, 3.108, 7.207], [6.627, 10.364, 8.257], [1.504, 2.949, 9.136], [10.481, 7.232, 6.845], [4.68, 1.238, 22.382], [1.777, 2.779, 17.967], [1.178, 7.959, 23.772], [1.175, 9.213, 22.188], [4.633, 5.131, 18.588], [6.426, 5.374, 22.671], [6.428, 2.631, 20.414], [1.18, 6.487, 22.384], [6.426, 4.0, 24.142], [8.174, 9.215, 22.189], [9.927, 5.376, 22.672], [4.679, 2.707, 23.773], [10.168, 0.829, 16.675], [1.196, 3.811, 20.119], [9.698, 1.03, 18.597], [1.619, 7.935, 18.221], [8.177, 6.49, 22.381], [8.033, 5.192, 18.594], [2.942, 5.166, 20.543], [1.18, 3.962, 22.192], [6.462, 7.855, 20.29], [6.404, -0.111, 20.573], [2.978, 6.576, 18.986], [1.124, 9.027, 20.03], [3.042, 1.147, 18.654], [2.929, 1.56, 24.199], [2.927, 4.001, 24.15], [4.829, -0.1, 18.562], [8.284, 3.827, 20.001], [9.922, 1.561, 24.199], [2.929, 6.811, 24.199], [2.907, 2.606, 20.248], [7.761, 7.718, 18.054], [6.357, 6.362, 18.901], [10.133, 2.59, 19.846], [6.427, 9.251, 24.147], [8.178, 1.243, 22.373], [4.677, 6.49, 22.38], [2.984, 10.392, 20.411], [9.925, 0.125, 22.672], [4.658, 3.716, 20.108], [6.426, 6.809, 24.198], [9.927, 6.811, 24.198], [4.683, 9.214, 22.187], [4.674, 3.962, 22.19], [2.927, 0.125, 22.672], [2.883, 7.862, 20.473], [1.116, 0.016, 18.632], [1.176, 1.238, 22.388], [4.686, 9.059, 20.116], [4.679, 7.959, 23.771], [9.856, 10.347, 20.491], [2.928, 9.252, 24.14], [8.177, 2.709, 23.768], [6.442, 1.229, 19.023], [9.981, 4.996, 20.56], [8.177, 3.967, 22.186], [6.432, 1.558, 24.196], [8.176, 7.96, 23.773], [9.926, 4.003, 24.143], [6.43, 0.122, 22.671], [7.304, 3.933, 13.3], [2.895, 4.748, 16.37], [1.212, 9.584, 16.538], [8.206, 8.948, 20.025], [6.359, 5.118, 20.546], [1.177, 2.711, 23.776], [4.787, 2.417, 18.409], [2.928, 5.373, 22.676], [9.922, 9.252, 24.144], [9.908, 7.895, 19.775], [4.581, 7.73, 18.532], [8.104, 2.227, 12.428], [6.287, 6.948, 13.482], [8.864, 9.876, 14.825], [0.218, 4.277, 16.413], [4.538, 9.158, 16.383], [0.814, 10.193, 14.568], [0.494, 2.308, 15.027], [5.028, 4.286, 16.396], [10.322, 4.225, 13.609], [9.919, 6.59, 17.726], [8.439, 6.468, 15.833], [2.511, 8.372, 15.464], [9.243, 1.482, 14.036], [2.878, 0.383, 16.778], [2.099, 8.917, 13.363], [8.283, 5.817, 13.702], [8.036, 10.348, 18.574], [10.037, 8.538, 16.485], [3.718, 6.751, 12.709]]}, "notes_on_the_results": {"known_limit": "Where our DFT code holds a lanthanide's 4f shell in the core, it uses pslibrary's PAW files with an added f projector. That projector was set by agreement with VASP, so a repeat in VASP isn't wholly independent. "}, "run_times": ["melt and quench of 2 cells with the learned potential PET-MAD, 64 runs (163 atoms): 2,333 to 4,987 s each on 4 vCPUs (AMD EPYC, Intel Xeon).", "r²SCAN relaxation in our DFT code, 128 runs (163 atoms): 156 to 1,598 s each on 16 vCPUs (AMD EPYC, Intel Xeon).", "HSE06 single point in our DFT code, 4 runs (163 atoms): 1,265 to 1,348 s each on 16 vCPUs (AMD EPYC, Intel Xeon)."]}